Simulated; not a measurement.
{"formula": "YFe3Ge2", "space_group": "C2/m", "property": "magnetocrystalline anisotropy and orbital moments", "method": {"name": "r²SCAN with spin–orbit coupling, in the projected form, by second variation, summed by tetrahedra, without the spins' canting", "program": "dft", "known_error": "On 20 ferromagnetic metals in our tests, given their measured structures and orders, it had the measured easy direction for 16 and the anisotropy constant within a factor of two for 10, but another order can reverse its sign. r²SCAN has no unique form for spins that can tilt. On 60 random magnets with small cells, in the DFT code but with smearing, older PAW data and coarser k-meshes, the spin–orbit part in its multicollinear form, which we trust less, differed from the projected form's by a median of 21%, and had the other sign for 6."}, "notes": ["These values belong to the calculated collinear order, which may well not be the real one, and another order would have others.", "The anisotropy field is 2K/M, the magnetic hardness is √(K/μ₀M²), and the bound on the energy product is for a coercivity as large as that field.", "The anisotropy is for 0 K, and includes the dipolar energy. We haven't tested the orbital moments against measurements.", "An element's sites are numbered as they come in the structure.", "The remaining notes are on the crystal's structure and ground state.", "r²SCAN puts the magnetic metals Cr, Fe and Co too low in energy beside many of their compounds, so one that has been made can seem unstable, most of all where that element is among its competing phases.", "r²SCAN can give a metal moments that are too large, or that the real one lacks, and can choose the wrong order."], "values": {"anisotropy_constant_MJ_per_m3": 0.28, "anisotropy_energy_meV_per_magnetic_atom": 0.055, "easy_axis": "[1 0 0.71]", "hard_axis": "b", "direction_is_clear_of_the_k_point_error": true, "anisotropy_field_T": 0.76, "magnetic_hardness_parameter": 0.65, "bound_on_the_energy_product_kJ_per_m3": 164, "spin_magnetisation_T": 0.91, "orbital_moments_μB": {"spins along [1 0 0.71]": {"Y": -0.014, "Fe1": 0.064, "Fe2": 0.059, "Fe3": 0.058}, "spins along [0.01 0 1]": {"Y": -0.005, "Fe1": 0.057, "Fe2": 0.059, "Fe3": 0.058}}}, "structure": {"cell": {"a": 13.495, "b": 4.022, "c": 7.773, "beta": 115.02}, "sites": [["Y", "4i", 0.1542, 0, 0.0669], ["Fe", "4i", 0.0386, 0, 0.3728], ["Fe", "4i", 0.3137, 0, 0.5309], ["Fe", "4i", 0.4227, 0, 0.3471], ["Ge", "4i", 0.1871, 0, 0.6978], ["Ge", "4i", 0.4759, 0, 0.832]], "relaxed_in": "r²SCAN", "starting_structure": "a calculated one from the Alexandria database"}, "ground_state": {"method": "r²SCAN", "program": "dft", "energy_above_hull_meV_per_atom": 22, "magnetic_order": "ferromagnetic"}, "notes_on_the_results": {"notes": ["Spin–orbit coupling is added to the collinear state by second variation. In r²SCAN the spin moments within atomic spheres are Y −0.08, Fe1 2.73, Fe2 2.71, Fe3 2.49, Ge1 −0.05, Ge2 −0.04 μB.", "The easiest direction is [1 0 0.71]. Spins along [0.01 0 1] cost 0.055 meV per magnetic atom more, and along b, the hardest, 0.057. The barrier between the first two is K = 0.275 MJ/m³, to within about 0.010 from the k-points and how they are summed.", "In meV per magnetic atom, the energy along [0.01 0 1] less that along [1 0 0.71] is made of +0.0193 from spin–orbit coupling in second variation with smearing, −0.0015 from removing the smearing and +0.0370 from the dipolar fields between the atoms (without a sample's shape). Half the change in each element's spin–orbit energy is Y +0.0094, Fe +0.0113, Ge −0.0005. That splits what two elements cause together equally between them, and would add up to the first part if second order were exact.", "Orbital moments are means over a site's atoms, projected on orthogonalised (Löwdin) atomic orbitals, in second variation, and positive where parallel to the atom's spin.", "The dipolar part is summed over the spin density of the run without spin–orbit coupling. It leaves out each atom's field on itself, taking an atom to be all the points that lie nearest to it. With touching spheres as the atoms, it would be +0.0359 meV per magnetic atom, in place of +0.0370.", "In its projected form, r²SCAN sees the spin density only along the direction that is being tested, so a tilt of the spins away from that direction has no exchange field. Symmetry lets the spins cant when they lie along some of these directions. The projected form leaves out the energy of that canting, which can exceed the whole anisotropy, and reverse its sign.", "The finest k-mesh has 1,800 points. The directions' energies are summed on it by tetrahedra, which have no smearing but converge more slowly with the k-mesh. The density, the spin and orbital moments and the elements' shares have a Gaussian smearing of 0.1 eV. The PAW data and the cutoff, of 561 eV, are the defaults of the DFT code."]}, "run_times": {"this_property": ["r²SCAN single point (12 atoms, 225 k-points, spin-polarised): 43 s on 8 vCPUs (Intel Xeon).", "NumPy and SciPy, dipolar sum over the spin density: 8 s on 8 vCPUs (Intel Xeon).", "r²SCAN single point with force-theorem magnetic anisotropy, continued from the converged state (12 atoms, 225 k-points, 1,800-point k-mesh for the non-self-consistent bands, spin-polarised): 10 min on 8 vCPUs (Intel Xeon).", "Together these used 90 vCPU-minutes."]}}